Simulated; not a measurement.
{"formula": "Ga3AlN4", "space_group": "Cm", "property": "point defect", "of": {"defect": "Mg on Ga's site", "site": ["Ga", "2a", 0.2487, 0, 0.5817]}, "method": {"name": "HSE06 supercell at one k-point, with the atoms held where r²SCAN left them after a search in PBEsol, and corrected for its size", "program": "VASP 6.6.1, with our DFT code for the band gap and the permittivities, and pydefect 0.10.1 for the correction", "known_error": "Only two deep acceptors' levels were checked, which were 0.06 and 0.13 eV deeper than measured; it binds localised holes less deeply than our study in r²SCAN, by up to 2 eV in the widest gaps."}, "notes": ["Only the nearest neighbours are listed, so longer bonds may be left out.", "The remaining notes are on the crystal's structure and ground state.", "The gap in r²SCAN is typically 20 to 30% too narrow, by our tests."], "caution": "Some of these results are doubtful; see the notes after them.", "structure": {"cell": {"a": 11.647, "b": 3.164, "c": 5.477, "beta": 118.05}, "sites": [["Ga", "2a", 0, 0, 0], ["Ga", "2a", 0.2487, 0, 0.5817], ["Ga", "2a", 0.498, 0, 0.4964], ["Al", "2a", 0.7482, 0, 0.0808], ["N", "2a", 0.1908, 0, 0.1837], ["N", "2a", 0.4379, 0, 0.7712], ["N", "2a", 0.6879, 0, 0.6937], ["N", "2a", 0.9332, 0, 0.2651]], "relaxed_in": "r²SCAN", "starting_structure": "an ordered model of a disordered alloy, made by putting other elements into a structure from the Materials Project or the Crystallography Open Database and relaxing it with the learned potential PET-OMat"}, "values": {"host_band_gap_eV": 3.73, "stable_charges": [0, -1], "further_charges_may_be_stable": true, "transition_levels": [{"charges": "0/-1", "above_valence_band_eV": null, "below_conduction_band_eV": null}]}, "ground_state": {"method": "r²SCAN", "program": "our DFT code", "energy_above_hull_meV_per_atom": 4, "magnetic_order": "none"}, "notes_on_the_results": {"notes": ["Charges from +1 to −1 were calculated, in a supercell of 72 atoms whose images lie 9.5 Å apart. There, at one mean-value k-point, away from Γ, VASP relaxed eight defect structures with PBEsol, and then, with r²SCAN, the best at each charge that the defect held. A relaxation stops, often at its first step in the second functional, once it is predicted to gain under 4 meV more in the first or 8 meV in the second, and that gain is counted. One that runs out of steps may have up to 50 meV left. The size correction (after Kumagai and Oba) uses a static permittivity of 9.0 to 10.1 by axis. Of three sites it is on the one that is lowest at a charge of −1, by 0.05 and 0.07 eV in PBEsol. Its other charges were started only there, and on another site its levels may differ.", "VASP then ran HSE06 on two of the defect's structures and on the perfect cell, with the atoms held. Those are the states that were stable in r²SCAN or might become so, and the hybrid hasn't tested any other charge. The valence-band top is the perfect cell's highest level, moved by r²SCAN's step from its k-point to the true top, and the gap of 3.7 eV is HSE06's by our DFT code.", "A carrier is widely spread in the hybrid. In so small a cell its exchange with itself and the size correction then make its level too deep, so that isn't settled. In our tests such acceptors came out 0.15 to 0.35 eV deeper than measured.", "As the Fermi level rises through the gap, the defect's charge goes from 0 to −1. (0/−1) isn't settled, and came out 0.33 eV above the valence-band top and 3.40 eV below the conduction-band bottom. No positive state was found to be stable in the gap (but no starting structure put a second hole into the first one's distortion).", "Counting from the valence-band top, the study from r²SCAN's energies, in the same gap, has (0/−1) at 0.60 eV. That study's energy at a charge of 0 isn't plain r²SCAN's, whose self-interaction tends to spread a carrier. The trapped hole's energy is taken from its orbital, as calculated in the same structure without that carrier.", "At a charge of −1, it has 4 N at 2.03 Å, where Ga had 4 N at 1.95 Å. At a charge of 0, with one unpaired electron and 38% of the atoms' spin on one N, it has 4 N at 2.01 to 2.12 Å, where Ga had 4 N at 1.95 Å.", "At a charge of 0 a carrier has a wide orbital, which in so small a cell gains up to 0.16 eV too much by exchange with itself, so it may be bound that much less. With self-interaction taken out, the study in r²SCAN traps a hole 0.60 eV from the valence-band top, at a charge of 0. Methods can differ by half an eV or more on such a carrier, even on one structure.", "HSE06 often makes so wide a gap too narrow, by a few tenths of an eV or, in the widest, by over 2 eV, so levels may lie further from one edge or both than is given, and one just inside the true gap may be missed.", "Another form of this crystal is 1 meV per atom lower, so this one may be unstable to a distortion that this supercell can't hold."]}, "run_times": {"this_property": ["Our DFT code, r²SCAN single point (8 atoms, 120 k-points): 7 s on 4 vCPUs (AMD EPYC).", "Our DFT code, HSE06 single point (8 atoms, 135 k-points): 28 s on 16 vCPUs (AMD EPYC).", "Our DFT code, r²SCAN single point with band energies (8 atoms, 243 k-points, bands at 4 k-points): 7 s on 4 vCPUs (AMD EPYC).", "Our DFT code, r²SCAN DFPT Γ-point phonons, permittivity and Born charges with their ground state (8 atoms, 200 k-points, further k-points of its own for the field's response): 19 s on 16 vCPUs (AMD EPYC).", "pydefect, finite-size charge corrections, 15 runs: 2 to 4 s each on 4 vCPUs, summing to 37 s.", "Its runs, timed or not, include those on the perfect crystal, and the semilocal search for the defect's structures."]}}